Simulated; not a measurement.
{"formula": "TaCu4Au5", "space_group": "P4/mmm", "property": "Bader charges", "method": {"name": "r²SCAN, with Bader's analysis of the density", "program": "our DFT code", "known_error": "In our tests on over 100 crystals, our DFT code's and VASP's mean charges of an element differed by 0.01 e in the median, and by about 0.3 e at most, in perchlorates, where our DFT code's match a calculation with all the electrons."}, "notes": ["Sites are numbered by element in the order of the structure's list, and are given only where an element's atoms differ by 0.05 e or more.", "A Bader charge is not an oxidation state: in a salt it's usually smaller, and in an alloy it also counts how the atoms share the space.", "Our own script averages the atoms' charges, and gives any maximum of the density on a bond between two like atoms of a non-metal or metalloid to those atoms.", "Electrons between the atoms, as in an electride, count as an atom's unless the density has a maximum there.", "The values leave out spin–orbit coupling."], "values": {"mean_charges_e": {"Ta": 1.17, "Cu": 0.35, "Au": -0.51}, "charges_of_unlike_sites_e": {"Au1": -0.37, "Au2": -0.73, "Au3": -0.37}, "mean_basin_volumes_Å3": {"Ta": 14.3, "Cu": 11.0, "Au": 18.5}}, "structure": {"cell": {"a": 2.911, "c": 17.799}, "sites": [["Ta", "1a", 0, 0, 0], ["Cu", "2g", 0, 0, 0.2111], ["Cu", "2g", 0, 0, 0.4035], ["Au", "1d", 0.5, 0.5, 0.5], ["Au", "2h", 0.5, 0.5, 0.1124], ["Au", "2h", 0.5, 0.5, 0.307]], "relaxed_in": "r²SCAN", "starting_structure": "a calculated one from the Alexandria database"}, "ground_state": {"method": "r²SCAN", "program": "our DFT code", "energy_above_hull_meV_per_atom": 22, "magnetic_order": "none"}, "run_times": {"this_property": ["Our DFT code, r²SCAN single point with Bader charges (10 atoms, 576 k-points): 38 s on 4 vCPUs (AMD EPYC)."]}}